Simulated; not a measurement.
{"formula": "Zr6Cu16Al7", "space_group": "Fm-3m", "property": "relaxed structure and formation energy", "method": {"name": "r²SCAN", "program": "dft", "known_error": "On alloys and other crystals with few anions or none in our tests, it missed measured formation enthalpies by 0.05 eV per atom and volumes by 1.5% on average. Its competing phases and elements may have used one too. Put on one zero, their energies agreed within 0.13 meV per atom in nine of ten, but about one magnetic run in fifty ended in another state."}, "notes": ["A learned potential took the relaxation's first steps, and DFT finished it. No distortion of lower symmetry was looked for, except any that an order of spins or orbitals brings, so the crystal may be unstable against one.", "The hull is built from a list of measured and predicted phases of these elements, in the same method. Most of those were relaxed by a learned potential and then loosely by DFT, which in a few left the potential's cell as it was.", "In our tests the cohesive energies of 22 transition metals missed by 0.4 eV per atom on average, and a compound carries its elements' errors in proportion.", "The states at the Fermi level are averaged over about 0.1 eV.", "A label such as Cu1 counts that element's sites, in the structure's order.", "The formation energy is relative to ω-Zr (lower in r²SCAN than its usual form), fcc Cu and fcc Al.", "Our list of phases has no other structure of this formula, so none was compared."], "values": {"formation_energy_eV_per_atom": -0.39, "energy_above_hull_meV_per_atom": 0, "cohesive_energy_eV_per_atom": 4.58, "band_gap_eV": 0.0, "states_at_fermi_level_per_eV_per_atom": 0.39, "unenhanced_sommerfeld_coefficient_mJ_per_K2_per_mol_of_atoms": 0.91, "density_g_per_cm3": 6.97, "volume_Å3_per_atom": 14.41, "magnetic_order": "none", "dimensions_of_bonding": 3, "is_polar": false, "nearest_neighbours_Å": {"Cu–Al": 2.42, "Zr–Cu": 2.88}, "neighbours": {"Zr": "8 Cu (4 at 2.88 and 4 at 2.91 Å), 4 Al at 3.01 Å and 4 Zr at 3.47 Å", "Cu1": "4 Al (1 at 2.46 and 3 at 2.61 Å), 6 Cu (3 at 2.63 and 3 at 2.84 Å) and 3 Zr at 2.88 Å", "Cu2": "3 Al at 2.42 Å, 6 Cu at 2.63 Å and 3 Zr at 2.91 Å [icosahedron]", "Al1": "8 Cu at 2.46 Å [cube]", "Al2": "8 Cu (4 at 2.42 and 4 at 2.61 Å) and 4 Zr at 3.01 Å [icosahedron]"}, "lowest_mixture_of_other_formulas": [{"formula": "Cu2ZrAl", "space_group": "P6_3/mmc", "share_of_atoms": 0.809, "formation_energy_eV_per_atom": -0.395, "structure_is_from": "Alexandria"}, {"formula": "Cu10Al3", "space_group": "P6_3/m", "share_of_atoms": 0.169, "formation_energy_eV_per_atom": -0.188, "structure_is_by_analogy": true}, {"formula": "Zr14Cu51", "space_group": "P-6", "share_of_atoms": 0.021, "formation_energy_eV_per_atom": -0.176, "structure_is_from": "the Materials Project"}], "energy_above_that_mixture_meV_per_atom": -35}, "structure": {"cell": {"a": 11.868}, "sites": [["Zr", "24e", 0.2934, 0, 0], ["Cu", "32f", 0.1195, 0.1195, 0.1195], ["Cu", "32f", 0.3283, 0.3283, 0.3283], ["Al", "4a", 0, 0, 0], ["Al", "24d", 0, 0.25, 0.25]], "relaxed_in": "r²SCAN", "before_relaxation": {"source": "a calculated one from the Materials Project", "space_group": "Fm-3m", "cell": {"a": 11.86}, "sites": [["Zr", "24e", 0.2933, 0, 0], ["Cu", "32f", 0.1195, 0.1195, 0.1195], ["Cu", "32f", 0.3284, 0.3284, 0.3284], ["Al", "4a", 0, 0, 0], ["Al", "24d", 0, 0.25, 0.25]]}}, "notes_on_the_results": {"notes": ["The relaxed crystal is itself among the listed phases, one from the Materials Project, and the Materials Project or the COD lists a sample in its space group.", "No lower state came from starting with parallel or opposed spins."]}, "run_times": {"relaxation_and_ground_state": ["r²SCAN single point, 4 runs (29 atoms): from 19 s (108 k-points, light settings) to 23 s (3×3×3 k-mesh, spin-polarised) on 4 vCPUs (AMD EPYC), summing to 83 s.", "r²SCAN single point, 9 runs: from 10 s (29 atoms, 6×6×6 k-mesh) to 66 s (58 atoms, 54 k-points, spin-polarised, light settings) on 16 vCPUs (AMD EPYC), summing to 4.5 min.", "r²SCAN relaxation (29 atoms, 5×5×5 k-mesh, 4 steps): 16 s on 16 vCPUs (AMD EPYC).", "r²SCAN single point with band energies (29 atoms, 5×5×5 k-mesh, bands at 29 k-points): 18 s on 16 vCPUs (AMD EPYC).", "Together these used 86 vCPU-minutes."]}}